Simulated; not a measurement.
{"formula": "Ba2CoInO5", "space_group": "P2_1", "property": "band gap and magnetic moments under pressure", "method": {"name": "r²SCAN+U (U = 2.3 eV on Co), from cells of slightly less and more volume with the shape and atoms relaxed, at 0 K", "program": "dft", "known_error": "In our tests of r²SCAN on nine mostly stiff crystals without moments, the gap's dE/d ln V was on average 1.0 eV from the measured one and its dE/dP 7 meV per GPa, though a soft crystal's error per GPa can be many times that, and those tests say nothing of a magnet's slopes."}, "notes": ["The remaining notes are on the crystal's structure and ground state.", "In our tests on oxides, the gap in r²SCAN with a U missed measured ones by 0.5 eV on average, and was about as often too wide as too narrow.", "r²SCAN+U can choose the wrong magnetic order, or give one to a crystal that really has none.", "With a U, an order of the d orbitals can distort a crystal far more than it really does."], "structure": {"cell": {"a": 3.455, "b": 10.867, "c": 7.762, "beta": 102.8}, "sites": [["Ba", "2a", 0.1114, 0, 0.2306], ["Ba", "2a", 0.1374, 0.3656, 0.2706], ["Co", "2a", 0.4319, 0.2361, 0.896], ["In", "2a", 0.2123, 0.6589, 0.4162], ["O", "2a", 0.0563, 0.6568, 0.111], ["O", "2a", 0.2873, 0.0305, 0.583], ["O", "2a", 0.3266, 0.2898, 0.6458], ["O", "2a", 0.3484, 0.6785, 0.6932], ["O", "2a", 0.4927, 0.8819, 0.0026]], "relaxed_in": "r²SCAN+U (U = 2.3 eV on Co)", "starting_structure": "a calculated one from the Alexandria database"}, "values": {"gap_slope_with_pressure_meV_per_GPa": -28.2, "gap_slope_with_log_volume_eV": 2.14, "least_direct_gap_slope_with_log_volume_eV": 2.17, "log_moment_slope_with_log_volume": 0.1, "hydrostatic_bulk_modulus_GPa": 75.7}, "ground_state": {"method": "r²SCAN+U", "program": "dft", "energy_above_hull_meV_per_atom": 95, "band_gap_eV": 2.05, "magnetic_order": "antiferromagnetic"}, "notes_on_the_results": {"notes": ["With 2% less and more volume (steps of 0.02 in ln V), and the shape and atoms relaxed, in the same magnetic order, the pressure changes by +1.59 and −1.44 GPa, which is a bulk modulus of 75.7 GPa. Each 1% of volume changes a by 0.19%, b by 0.21% and c by 0.57%, and the angles too.", "The r²SCAN+U gap changes by −42 meV when squeezed and by +43 meV when stretched, so dE/d ln V is 2.14 eV and dE/dP is −28.2 meV per GPa.", "The least direct gap changes by −43 meV when squeezed and by +44 meV when stretched, so its dE/d ln V is 2.17 eV and its dE/dP is −28.7 meV per GPa.", "The integral of the spin density's size, which is 0.42 μB per atom, changes by −0.21% when squeezed and by +0.19% when stretched, so d ln m/d ln V is 0.10.", "The remaining notes are on the crystal's structure and ground state.", "The crystal's relaxation began in space group Cmc2_1 with 18 atoms in the primitive cell, and didn't keep that symmetry.", "The crystal lies 95 meV per atom above another structure of this formula, one from our own calculations in space group Imma."]}, "run_times": {"this_property": ["r²SCAN+U relaxation in a fixed cell, 9 runs (36 atoms, 72 k-points, spin-polarised): from 2.0 min (4 steps) to 3.4 min (6 steps) on 16 vCPUs (AMD EPYC), summing to 23 min.", "r²SCAN+U single point with band energies, 3 runs (36 atoms, 72 k-points, spin-polarised): from 69 s (bands at 31 k-points) to 1.9 min (bands at 30 k-points) on 16 vCPUs (AMD EPYC), summing to 4.6 min.", "Together these used 7.4 vCPU-hours."]}}